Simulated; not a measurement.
{"formula": "Sr3CaHf4O12", "space_group": "Pm", "property": "Seebeck coefficient against doping and temperature", "of": {"carriers": "holes"}, "method": {"name": "Boltzmann equation at a constant relaxation time, on r²SCAN's bands with spin–orbit coupling", "program": "The DFT code and BoltzTraP2 26.3.1", "known_error": "In our only tests with gaps over 1 eV in r²SCAN, on three oxides and TiCoSb, whose gaps reach 2.2 eV, it fell short of all 14 measured coefficients, typically by a third. Our checks add no k-points between the lines that a note describes, so a value can occasionally be off by several times what they show, above all where many bands cross near an edge, as in a supercell."}, "notes": ["Each mass is that of one parabolic band with as many holes and the same conductivity or Seebeck coefficient.", "The values without an axis are for grains of all orientations side by side. In so low a symmetry the axes are the conductivity's principal ones, which are found anew at each doping and temperature.", "While one sign of carrier conducts, the coefficient depends on how the relaxation time changes with energy, and not on its length. The second set of values has scattering in proportion to the density of states, which in doped crystals missed measurements by more, nearly always falling short, and sometimes had the wrong sign.", "Doping only moves the Fermi level in the static crystal's bands, which is crude at 10²¹ per cm³. Phonon drag and polarons are left out, and whether the crystal can be so doped or so heated isn't calculated.", "The remaining notes are on the crystal's structure and ground state.", "The gap in r²SCAN is typically 20 to 30% too narrow, by our tests."], "caution": "Some of these results are doubtful; see the notes after them.", "structure": {"cell": {"a": 5.718, "b": 8.121, "c": 5.782, "beta": 90.16}, "sites": [["Sr", "1a", 0, 0, 0], ["Sr", "1a", 0.4846, 0, 0.507], ["Sr", "1b", 0.4981, 0.5, 0.4436], ["Ca", "1b", 0.9856, 0.5, 0.9306], ["Hf", "2c", 0.4928, 0.2525, 0.9738], ["Hf", "2c", 0.9938, 0.2519, 0.4712], ["O", "1a", 0.5635, 0, 0.9655], ["O", "1a", 0.9202, 0, 0.4485], ["O", "1b", 0.0655, 0.5, 0.5124], ["O", "1b", 0.3994, 0.5, 0.9856], ["O", "2c", 0.2092, 0.2093, 0.757], ["O", "2c", 0.2846, 0.2158, 0.2631], ["O", "2c", 0.7085, 0.2872, 0.6882], ["O", "2c", 0.7877, 0.3009, 0.1794]], "relaxed_in": "r²SCAN", "starting_structure": "a calculated one from the Materials Project"}, "values": {"net_doping_per_cm3": [1e+18, 1e+19, 1e+20, 1e+21], "seebeck_coefficient_microvolt_per_K": {"300 K": [709, 512, 324, 168], "600 K": [838, 640, 442, 253], "900 K": [893, 694, 496, 301]}, "seebeck_coefficient_with_scattering_by_density_of_states_microvolt_per_K": {"300 K": [540, 343, 160, 50], "600 K": [708, 510, 314, 145], "900 K": [798, 600, 403, 218]}, "seebeck_coefficient_by_axis_microvolt_per_K": {"best conducting": {"300 K": [694, 498, 314, 165], "600 K": [834, 636, 439, 248], "900 K": [890, 692, 494, 298]}, "second": {"300 K": [719, 521, 331, 170], "600 K": [839, 641, 443, 252], "900 K": [889, 691, 493, 297]}, "third": {"300 K": [717, 520, 328, 168], "600 K": [842, 644, 446, 259], "900 K": [900, 702, 504, 309]}}, "conductivity_over_relaxation_time_1e18_per_ohm_m_s": {"300 K": [0.0088, 0.088, 0.84, 6.9], "600 K": [0.0057, 0.057, 0.56, 5.3], "900 K": [0.0046, 0.045, 0.45, 4.4]}, "conductivity_over_relaxation_time_by_axis_1e18_per_ohm_m_s": {"best conducting": {"300 K": [0.01, 0.1, 0.96, 7.9], "600 K": [0.0063, 0.063, 0.62, 5.8], "900 K": [0.0049, 0.049, 0.49, 4.8]}, "second": {"300 K": [0.0092, 0.092, 0.89, 7.6], "600 K": [0.0062, 0.062, 0.62, 5.8], "900 K": [0.0049, 0.049, 0.49, 4.7]}, "third": {"300 K": [0.007, 0.07, 0.67, 5.3], "600 K": [0.0046, 0.046, 0.46, 4.3], "900 K": [0.0038, 0.038, 0.38, 3.7]}}, "fermi_level_below_the_valence_band_top_eV": {"300 K": [-0.13, -0.07, -0.01, 0.06], "600 K": [-0.36, -0.24, -0.12, 0.01], "900 K": [-0.6, -0.43, -0.25, -0.06]}, "conductivity_mass_in_electron_masses": {"300 K": [3.2, 3.2, 3.4, 4.1], "600 K": [4.9, 5.0, 5.0, 5.3], "900 K": [6.2, 6.2, 6.2, 6.4]}, "seebeck_mass_in_electron_masses": {"300 K": [5.3, 5.3, 5.7, 7.2], "600 K": [7.2, 7.2, 7.2, 7.5], "900 K": [7.3, 7.3, 7.3, 7.4]}, "highest_power_factor_over_relaxation_time_1e10_W_per_m_K2_s": {"300 K": 19, "600 K": 34, "900 K": 40}, "doping_at_that_power_factor_per_cm3": {"300 K": 1e+21, "600 K": 1e+21, "900 K": 1e+21}, "seebeck_coefficient_at_that_power_factor_microvolt_per_K": {"300 K": 168, "600 K": 253, "900 K": 301}, "gap_of_these_bands_eV": 4.73}, "ground_state": {"method": "r²SCAN", "program": "dft", "energy_above_hull_meV_per_atom": 8, "magnetic_order": "none"}, "notes_on_the_results": {"notes": ["The bands have a gap of 4.73 eV, against a gap of 4.82 eV without spin–orbit coupling.", "Within 0.3 eV of their top, the valence bands have maxima at Γ (one valley), at Γ (one valley, 0.04 eV lower), at the zone-boundary point k = (0.5, 0, −0.5) (one valley, in one spin–orbit branch, 0.10 eV lower), at a point near k = (0.5, 0, −0.39) (one valley, in one spin–orbit branch, 0.11 eV lower) and further off at other points. Here k is in the reciprocal axes of the conventional cell. Valleys with a barrier of under 15 meV between them count as one. Where the coupling parts the spins, a valley that is named for a point may lie beside it. Where two bands cross, the interpolation can make the crossing look like a valley.", "The sums count the calculated bands' states within 1.2 eV of the band edges, with BoltzTraP2's limit on the Fermi function's argument (fd._FD_XMAX) set to 60. For the second set, our script finds the mean squared velocity at each energy in bins of 0.005 meV, on up to eight randomly shifted k-meshes.", "BoltzTraP2 interpolated the bands from 721 k-points that symmetry leaves distinct, and misses further points near the edges by about 1 meV. The crystal's lattice planes lie up to 8.1 Å apart, so each k-point near a band edge was put on a line of 12 across the zone, at right angles to those planes. As a check, the sums were repeated with lines of half as many, and with a Fourier series that is smoother from one line to the next, each time with other random shifts. That changes the given tables of Seebeck coefficients and conductivities by 4% or less, with a coefficient's size taken as at least 86 μV/K and at most 500.", "The highest power factor is sought among the dopings of 10¹⁷ to 10²¹ per cm³ that give the coefficient the carriers' own sign, and leave the Fermi level within 0.5 eV of the gap. At 300, 600 and 900 K it is still rising at one of those limits."]}, "run_times": {"this_property": ["r²SCAN+SOC single point with band energies, 3 runs (20 atoms, 36 k-points): from 79 s (bands at 38 k-points) to 3.0 min (bands at 145 k-points) on 16 vCPUs (Intel Xeon), summing to 6.0 min.", "r²SCAN+SOC single point with band energies, 3 runs (20 atoms, 36 k-points): from 5.2 min (bands at 173 k-points) to 8.4 min (bands at 174 k-points) on 16 vCPUs (Intel Xeon), summing to 21 min.", "BoltzTraP2, band interpolation and Boltzmann transport, 3 runs (20 atoms, 42 bands): from 61 s to 2.7 min (both of those: 721 irreducible k-points) on 4 vCPUs (AMD EPYC), summing to 4.7 min.", "BoltzTraP2, band interpolation and search for valleys (20 atoms, 42 bands, 207 irreducible k-points): 3 s on 4 vCPUs (AMD EPYC).", "Together these used 7.4 vCPU-hours."]}}